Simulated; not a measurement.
{"formula": "Cu3GeS4", "space_group": "I-42m", "property": "Bader charges", "method": {"name": "r²SCAN, with Bader's analysis of the density", "program": "our DFT code", "known_error": "In our tests on over 100 crystals, our DFT code's and VASP's mean charges of an element differed by 0.01 e in the median, and by about 0.3 e at most, in perchlorates, where our DFT code's match a calculation with all the electrons."}, "notes": ["A Bader charge is not an oxidation state: in a salt it's usually smaller, and in an alloy it also counts how the atoms share the space.", "Our own script averages the atoms' charges, and gives any maximum of the density on a bond between two like atoms of a non-metal or metalloid to those atoms.", "Electrons between the atoms, as in an electride, count as an atom's unless the density has a maximum there."], "structure": {"cell": {"a": 5.23, "c": 10.506}, "sites": [["Cu", "2a", 0, 0, 0], ["Cu", "4d", 0, 0.5, 0.25], ["Ge", "2b", 0, 0, 0.5], ["S", "8i", 0.2482, 0.2482, 0.3747]], "relaxed_in": "r²SCAN", "starting_structure": "a calculated one from the Alexandria database"}, "values": {"mean_charges_e": {"Cu": 0.59, "Ge": 1.33, "S": -0.78}, "mean_basin_volumes_Å3": {"Cu": 13.2, "Ge": 13.4, "S": 22.7}}, "ground_state": {"method": "r²SCAN", "program": "our DFT code", "energy_above_hull_meV_per_atom": 0, "magnetic_order": "none"}, "run_times": {"this_property": ["Our DFT code, r²SCAN single point with Bader charges (8 atoms, 600 k-points): 25 s on 4 vCPUs (AMD EPYC)."]}}